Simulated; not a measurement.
{"formula": "Zr6P5", "space_group": "C2/m", "property": "optical response and colour of a metal", "method": {"name": "r²SCAN", "program": "dft", "known_error": "In our tests on 21 metals, its reflectance near 633 nm missed the measured one by 4 percentage points in the median, but by 19 to 28 in copper, TiN and AuAl₂, and in an earlier test by 38 in VN."}, "notes": ["The spectrum is that of independent particles, without local fields or spin–orbit coupling. The free electrons' damping isn't calculated, but taken as 0.1 eV. The transitions between bands are smeared by 0.1 eV, and their lifetimes, which would smooth peaks and dips, are left out.", "A reflectance is a flat surface's at normal incidence, and the colour is that of its mirror reflection in daylight. They and ε are means over polarisations. The film is free-standing and has that mean ε, and the sunlight is AM1.5G. The sphere is far smaller than the wavelength, and a value for a range is a mean over photon energy.", "The lowest plasmon is taken as the first energy at which ε₁ rises through zero with an ε₂ under 2, or under 5 if that zero is sharp. The strongest peak of energy loss can lie far higher. Over 8 eV ε₁ often grazes zero, so the plasmon can be many eV wide, and another zero could have counted. Its energy hasn't been tested against measurement."], "values": {"unscreened_plasma_energy_of_free_electrons_eV": 2.76, "least_unscreened_plasma_energy_over_polarisations_eV": 2.66, "polarisation_of_plasmon_and_onset": "none, as they are those of the mean ε", "lowest_plasmon_eV": 18.44, "interband_onset_eV": null, "reflectance_percent": {"450 nm": 42, "550 nm": 55, "633 nm": 58, "650 nm": 59}, "permittivity_at_633_nm": {"ε1": -5.0, "ε2": 19}, "interband_ε2": {"0.5 eV": 50, "0.75 eV": 43, "1 eV": 40, "1.25 eV": 38, "1.5 eV": 32, "2 eV": 18, "3 eV": 11, "5 eV": 8.4}, "plasmonic_quality_−ε1/ε2_at_633_nm": 0.26, "colour_CIELAB": {"L*": 79, "a*": 0, "b*": 12, "C*": 12}, "sunlight_absorbed_by_an_opaque_piece_percent": 43, "daylight_through_a_10_nm_film_percent": 29, "width_of_hyperbolic_range_eV": 0.0, "absorption_of_a_small_sphere_in_water_um2_per_um3": {"400 to 700 nm": 19, "700 to 1350 nm": 4.3}, "mean_interband_ε2_from_800_to_2500_nm": 40}, "structure": {"cell": {"a": 6.43, "b": 11.106, "c": 6.436, "beta": 109.34}, "sites": [["Zr", "4i", 0.2372, 0, 0.7615], ["Zr", "8j", 0.2405, 0.1756, 0.2458], ["P", "2a", 0, 0, 0], ["P", "4g", 0, 0.3357, 0], ["P", "4h", 0, 0.1659, 0.5]], "relaxed_in": "r²SCAN", "starting_structure": "a calculated one from the Alexandria database"}, "ground_state": {"method": "r²SCAN", "program": "dft", "energy_above_hull_meV_per_atom": 63, "magnetic_order": "none"}, "notes_on_the_results": {"notes": ["The free electrons' plasma energy is 2.76 eV (2.8 at 40° from a, 2.8 along b and 2.7 at 21° from c). The mean ε₁ first rises through zero at 0.46 eV, but with an ε₂ of 60 that is too damped to count as a plasmon. The lowest zero that is sharp, or has little loss, is the plasmon at 18.44 eV.", "The mean ε₂ of the transitions between bands is already over 1 at 0.3 eV, the lowest energy that is looked at, so no onset is given. A clear window, in which it stays under 1 just above the plasmon, is looked for only where the plasmon lies under 5 eV.", "At 633 nm, depending on the polarisation, the reflectance runs from 56 to 63%, a contrast of 8 points by the unrounded values.", "The absorption of a small sphere of it in water has no strong, clear peak between 0.5 and 5 eV, but rises to 55 μm² per μm³ by 5 eV. The sphere's plasmon needs ε₁ near −3.5 and a small ε₂.", "From 2.61 eV to 3.25 eV, ε₁ is negative for one polarisation and positive for another, and that is the widest of several such stretches. But to count as hyperbolic it has to be larger in size than ε₂ in both, and no such range is 0.05 eV wide. Within that stretch it comes nearest at 2.69 eV, where ε is −0.92 + 10i at 19° from c and 0.98 + 10i at 39° from a."]}, "run_times": {"this_property": ["r²SCAN single point with independent-particle optics (11 atoms, 288 k-points, 144-point k-mesh for the optics, 143 bands, k·p interpolation between the k-points): 34 s on 16 vCPUs (AMD EPYC)."]}}